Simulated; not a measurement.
{"formula": "AgCu2SbSe4", "space_group": "I-42m", "property": "Bader charges", "method": {"name": "r²SCAN, with Bader's analysis of the density", "program": "our DFT code", "known_error": "In our tests on over 100 crystals, our DFT code's and VASP's mean charges of an element differed by 0.01 e in the median, and by about 0.3 e at most, in perchlorates, where our DFT code's match a calculation with all the electrons."}, "notes": ["A Bader charge is not an oxidation state: in a salt it's usually smaller, and in an alloy it also counts how the atoms share the space.", "Our own script averages the atoms' charges, and gives any maximum of the density on a bond between two like atoms of a non-metal or metalloid to those atoms.", "Electrons between the atoms, as in an electride, count as an atom's unless the density has a maximum there.", "The values leave out spin–orbit coupling.", "The remaining notes are on the crystal's structure and ground state.", "r²SCAN puts Cu's and Ag's filled d levels too high, so such a compound's gap is typically 0.6 to 1.1 eV too narrow, and can close."], "structure": {"cell": {"a": 5.849, "c": 11.297}, "sites": [["Ag", "2a", 0, 0, 0], ["Cu", "4d", 0, 0.5, 0.25], ["Sb", "2b", 0, 0, 0.5], ["Se", "8i", 0.245, 0.245, 0.3594]], "relaxed_in": "r²SCAN", "starting_structure": "a calculated one from the Alexandria database"}, "values": {"mean_charges_e": {"Ag": 0.32, "Cu": 0.44, "Sb": 1.07, "Se": -0.57}, "mean_basin_volumes_Å3": {"Ag": 23.1, "Cu": 15.4, "Sb": 24.3, "Se": 28.8}}, "ground_state": {"method": "r²SCAN", "program": "our DFT code", "energy_above_hull_meV_per_atom": 15, "magnetic_order": "none"}, "run_times": {"this_property": ["Our DFT code, r²SCAN single point with Bader charges (8 atoms, 432 k-points): 64 s on 4 vCPUs (Intel Xeon)."]}}